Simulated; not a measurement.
{"formula": "MgHgSn2P4", "space_group": "I-4", "property": "point defect", "of": {"defect": "Al on Sn's site", "site": ["Sn", "2b", 0, 0, 0.5]}, "method": {"name": "HSE06 supercell at one k-point, with the atoms held where r²SCAN+rVV10 left them after a search in PBEsol, and corrected for its size", "program": "VASP 6.6.1, with our DFT code for the band gap and the permittivities, and pydefect 0.10.1 for the correction"}, "notes": ["Only the nearest neighbours are listed, so longer bonds may be left out.", "A shallow level's depth isn't the hybrid's own, since the model takes its mass and permittivity from the study in r²SCAN.", "The remaining notes are on the crystal's structure and ground state.", "Without spin–orbit coupling, a narrow gap in r²SCAN+rVV10 of a compound of Sb, Te, Hg or Tl can be too wide as well as too narrow."], "caution": "Some of these results are doubtful; see the notes after them.", "values": {"host_band_gap_eV": 1.35, "stable_charges": [0, -1], "transition_levels": [{"charges": "0/-1", "above_valence_band_eV": 0.03, "below_conduction_band_eV": 1.32, "kind": "shallow acceptor"}]}, "structure": {"cell": {"a": 5.889, "c": 11.505}, "sites": [["Mg", "2a", 0, 0, 0], ["Hg", "2c", 0, 0.5, 0.25], ["Sn", "2b", 0, 0, 0.5], ["Sn", "2d", 0, 0.5, 0.75], ["P", "8g", 0.2457, 0.2527, 0.6237]], "relaxed_in": "r²SCAN+rVV10", "starting_structure": "a calculated one from the Open Quantum Materials Database"}, "ground_state": {"method": "r²SCAN+rVV10", "program": "our DFT code", "energy_above_hull_meV_per_atom": 43, "magnetic_order": "none"}, "notes_on_the_results": {"notes": ["Charges from +1 to −1 were calculated, in a supercell of 48 atoms whose images lie 10.9 Å apart. There, at one mean-value k-point, away from Γ, VASP relaxed ten defect structures with PBEsol, and then, with r²SCAN+rVV10, the best at each charge that the defect held. A relaxation stops, often at its first step in the second functional, once it is predicted to gain under 4 meV more in the first or 8 meV in the second, and that gain is counted. One that runs out of steps may have up to 50 meV left. The size correction (after Kumagai and Oba) uses a static permittivity of 13.6 to 13.9 by axis. Of two sites it is on the one that is lowest at a charge of −1, by 0.00 eV in PBEsol. Its other charges were started only there, and on another site its levels may differ.", "VASP then ran HSE06 on two of the defect's structures and on the perfect cell, with the atoms held. Those are the states that were stable in r²SCAN or might become so, and the hybrid hasn't tested any other charge. The valence-band top is the perfect cell's highest level, moved by r²SCAN's step from its k-point to the true top, and the gap of 1.3 eV is HSE06's by our DFT code. These values leave out spin–orbit coupling, which narrows the ground state's gap by 0.02 eV.", "As the Fermi level rises through the gap, the defect's charge goes from 0 to −1. (0/−1) is shallow: no deeper state of its hole was found, and a hydrogen-like model with a calculated band mass of 0.44 free-electron masses binds it by roughly 0.031 eV. No positive state was found to be stable in the gap.", "Counting from the valence-band top, the study from r²SCAN+rVV10's energies, in the same gap, has (0/−1) shallow, about 0.031 eV from the valence-band top by a hydrogen-like model.", "At a charge of −1, it has 4 P at 2.37 Å, where Sn had 4 P at 2.52 Å.", "In HSE06 some of the charge is in a band at a charge of 0, so that state is left out.", "These further numbers aren't settled. A state at a charge of 0 isn't counted, since some of the charge is in a band. If it is counted, then by HSE06's own states, at 0 and −1, (0/−1) lies 0.14 eV above the valence-band top. The energy of so spread a hole depends on the cell. At its one k-point, the perfect crystal's highest filled level lies 0.15 eV below the valence-band top, and the hole gains up to 0.11 eV by exchange with itself."], "on_the_method": {"known_error": "Only two deep acceptors' levels were checked, which were 0.06 and 0.13 eV deeper than measured."}}, "run_times": {"this_property": ["Our DFT code, r²SCAN single point, 2 runs (8 atoms): 6 s (4×4×4 k-mesh) and 10 s (200 k-points) on 4 vCPUs (AMD EPYC).", "Our DFT code, r²SCAN single point with band energies, 2 runs (8 atoms, 4×4×4 k-mesh): 6 s (bands at 18 k-points) and 11 s (bands at 62 k-points) on 4 vCPUs (AMD EPYC).", "Our DFT code, HSE06 single point with band energies (8 atoms, 75 k-points, bands at 2 k-points): 27 s on 16 vCPUs (AMD EPYC 9R45).", "Our DFT code, r²SCAN single point with band energies (8 atoms, 5×5×5 k-mesh, bands at 4 k-points): 28 s on 4 vCPUs (AMD EPYC 7R43).", "Our DFT code, r²SCAN DFPT Γ-point phonons, permittivity and Born charges with their ground state (8 atoms, 128 k-points, 9×9×9 k-mesh for the density and further k-points of its own for the field's response): 85 s on 16 vCPUs (Intel Xeon).", "pydefect, finite-size charge corrections, 10 runs: 2 to 3 s each on 4 vCPUs (AMD EPYC), summing to 23 s.", "Its runs, timed or not, include those on the perfect crystal, and the semilocal search for the defect's structures."]}}